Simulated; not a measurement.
{"formula": "In2Si2O7", "space_group": "C2/m", "property": "core-level binding energy in X-ray photoemission", "of": {"line": "O 1s"}, "method": {"name": "HSE06 without the valence electrons' spin–orbit coupling, with a core electron taken out of one atom in a supercell of 55 atoms, and the valence electrons relaxed (ΔSCF)", "program": "dft", "known_error": "In our tests without moments, this calculation in HSE06 missed 25 measured lines of B to Ti by 0.45 eV on average, mostly on the low side."}, "notes": ["The hole leaves the supercell charged. The DFT code adds 0.74 eV for its periodic images, with the electrons' permittivity of 3.1 to 3.4 that it gives in r²SCAN.", "Counted from the valence band's top, an energy tells as much of that top as of the atom's charge, and a spectrum that is counted from the Fermi level would lie higher.", "The sites of O are numbered as the structure lists them, and a value without a site is the mean over its atoms.", "The energies are the calculation's own, with no measured line to set their scale. In the supercell, the DFT code's search for a lower state of the electrons was off. Satellites, vibrations and surfaces are left out.", "The remaining notes are on the crystal's structure and ground state.", "The gap in r²SCAN is typically 20 to 30% too narrow, by our tests."], "structure": {"cell": {"a": 6.65, "b": 8.634, "c": 4.711, "beta": 102.82}, "sites": [["In", "4g", 0, 0.3078, 0], ["Si", "4i", 0.2201, 0, 0.4101], ["O", "2c", 0, 0, 0.5], ["O", "4i", 0.3897, 0, 0.7171], ["O", "8j", 0.2348, 0.1557, 0.2186]], "relaxed_in": "r²SCAN", "starting_structure": "a measured one from the Crystallography Open Database"}, "values": {"binding_energy_from_the_valence_band_top_eV": 527.08, "binding_energy_from_the_valence_band_top_by_site_eV": {"O1": 527.66, "O2": 526.93, "O3": 527.0}, "counted_from": "the valence band's top"}, "ground_state": {"method": "r²SCAN", "program": "dft", "energy_above_hull_meV_per_atom": 0, "magnetic_order": "none"}, "notes_on_the_results": {"notes": ["The same calculation in plain r²SCAN gives a mean of 528.61 eV. Part of that difference is the core's own, and alike in all of the element's crystals."]}, "run_times": {"this_property": ["HSE06 single point (11 atoms, 30 k-points): 8 s on 16 vCPUs (AMD EPYC).", "r²SCAN DFPT permittivity and Born charges with their ground state (11 atoms, 80 k-points, 80-point k-mesh for the density and further k-points of its own for the field's response): 10 s on 16 vCPUs (Intel Xeon).", "pydefect, image-charge correction: 1 s on 4 vCPUs (AMD EPYC).", "HSE06 ΔSCF core-level binding energy from a ground state and a spin-polarised core-hole run, 3 runs (55 atoms, 6 k-points): 5.8 to 6.7 min each on 16 vCPUs (AMD EPYC), summing to 19 min.", "r²SCAN single point (11 atoms, 30 k-points): 4 s on 4 vCPUs (AMD EPYC).", "r²SCAN ΔSCF core-level binding energy from a ground state and a spin-polarised core-hole run, 3 runs (55 atoms, 6 k-points): 29 to 56 s each on 16 vCPUs (AMD EPYC), summing to 2.0 min.", "Together these used 5.8 vCPU-hours."]}}